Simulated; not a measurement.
{"formula": "Ca2NiAuN", "space_group": "P4/mmm", "property": "orbital make-up of the electronic states", "method": {"name": "r²SCAN, with Löwdin's projections of the states", "program": "our DFT code", "known_error": "In our tests on 61 crystals, our DFT code and VASP agreed within 0.05 eV on a centre and 1 point on a share nine times in ten, but another choice of orbitals often changes a share by 10 to 60% of itself, and typically moves a centre by 0.1 eV, or by 0.3 for an early metal's d and 0.7 for a metal's p."}, "notes": ["Our DFT code projects the states on free atoms' orbitals, made orthogonal by Löwdin's method, and our own script averages over energy, so counts and shares are approximate.", "A shell's centre is the mean energy of the middle 80% of its filled states, over all its element's atoms, and its marks are the means around their 10% and 90% points. Its count includes its share of the bonds, so a formally empty shell has one too.", "What a shell has below the lowest energy that is counted, as in the 2s bands of N, O and F, is left out, so its count can be short.", "Energies are from the Fermi level, and states are counted down to −12 eV. A shell may have gaps between its marks, so its centre is a mean and needn't be a level. Weight in a distant band can pull a mark far out, and the centre too.", "Densities of states are of both spins, and are converged to about 5%, except beside narrow peaks and in dips. Those at the Fermi level are averaged over about 0.1 eV, so beside a steep edge they take in its tail.", "The rest of the states lies in shells that aren't named, such as most elements' outer s, or in no orbital, as between the atoms. Most metals' empty p shells aren't projected on, so their neighbours' counts and shares take in part of that weight.", "The empty d shell of Ca is projected on for the shares, and not for the counts.", "The d shell of Ca is wide enough to take in part of the neighbours' states, so its weight at the Fermi level can be too high.", "These states are calculated without spin–orbit coupling, which would split Au 5d."], "caution": "The crystal's structure or ground state is in some doubt; see the notes after the results.", "structure": {"cell": {"a": 4.987, "c": 3.596}, "sites": [["Ca", "2e", 0, 0.5, 0.5], ["Ni", "1a", 0, 0, 0], ["Au", "1c", 0.5, 0.5, 0], ["N", "1b", 0, 0, 0.5]], "relaxed_in": "r²SCAN", "starting_structure": "a calculated one from the Alexandria database"}, "values": {"filled_shells": {"Ni 3d": {"electrons_per_atom": 8.7, "centre_eV": -2.19, "lower_mark_eV": -4.6, "upper_mark_eV": -1.0}, "Au 5d": {"electrons_per_atom": 9.9, "centre_eV": -4.92, "lower_mark_eV": -5.3, "upper_mark_eV": -4.5}, "N 2p": {"electrons_per_atom": 4.6, "centre_eV": -4.04, "lower_mark_eV": -6.0, "upper_mark_eV": -1.2}}, "states_at_the_fermi_level_per_eV_per_atom": 0.39, "mean_states_per_eV_per_atom_in_ranges_from_the_fermi_level": {"−1.5 to 0 eV": 0.43, "−0.3 to 0 eV": 0.42, "0 to 0.3 eV": 0.33, "0 to 1.5 eV": 0.52}, "shares_at_the_fermi_level_percent": {"Ca 3d": 35, "Ni 3d": 25, "N 2p": 14, "Au 5d": 1, "the rest": 25}, "states_at_the_fermi_level_per_eV_per_atom_of_its_element": {"Ca 3d": 0.34, "Ni 3d": 0.49, "Au 5d": 0.026, "N 2p": 0.27}}, "ground_state": {"method": "r²SCAN", "program": "our DFT code", "energy_above_hull_meV_per_atom": 23, "magnetic_order": "antiferromagnetic"}, "notes_on_the_results": {"notes": ["Within 1.5 eV of the Fermi level the density of states, per eV and atom and averaged over about 0.1 eV, is highest (0.79) at the lower end of that range. Within 1.5 eV of the Fermi level it is lowest (0.31) at +0.20 eV.", "The remaining notes are on the crystal's structure and ground state.", "Only some starts reach its moments, and DFT often gives such a metal moments that the real one lacks, so this one's may not be real."]}, "run_times": {"this_property": ["Our DFT code, r²SCAN single point with density of states, 2 runs (10 atoms, 250 k-points, 1,800-point k-mesh for the density of states, spin-polarised): 17 to 27 s each on 16 vCPUs (AMD EPYC).", "Of these, the runs added for the analysis of the shells (methods run: r²SCAN) used 4.5 vCPU-minutes.", "Of these, the runs added for the analysis of the Fermi level (methods run: r²SCAN) used 7.2 vCPU-minutes.", "A calculation may also rest on runs that weren't added for it."]}}